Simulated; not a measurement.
{"formula": "BaGaSbS4", "space_group": "P2_1/m", "property": "electric field gradients and quadrupole couplings", "method": {"name": "r²SCAN+rVV10", "program": "dft", "known_error": "In our tests on 74 crystals, 83 quadrupole couplings of various elements lay typically 10% from the measured ones, and within 25% four times in five, though small ones can be far off."}, "notes": ["The gradients are for atoms at rest. Vzz is the tensor's principal value of largest size. A coupling is the size of eQVzz/h, for the isotope's tabulated quadrupole moment Q (Stone, IAEA, INDC(NDS)-0833, 2021). A site's number counts its element's sites in the structure's order.", "Spin–orbit coupling is left out, which can move the gradients at and beside Sb. In our tests it moved some heavy elements' by next to nothing, and Bi's in Bi₂Se₃ by over half.", "The remaining notes are on the crystal's structure and ground state.", "The gap in r²SCAN+rVV10 is typically 20 to 30% too narrow, by our tests."], "caution": "Some of these results are doubtful; see the notes after them.", "structure": {"cell": {"a": 7.023, "b": 6.743, "c": 8.337, "beta": 107.85}, "sites": [["Ba", "2e", 0.2403, 0.25, 0.4664], ["Ga", "2e", 0.7606, 0.25, 0.816], ["Sb", "2e", 0.275, 0.25, 0.0073], ["S", "2e", 0.884, 0.25, 0.603], ["S", "2e", 0.9622, 0.25, 0.0889], ["S", "4f", 0.46, 0.0084, 0.222]], "relaxed_in": "r²SCAN+rVV10", "starting_structure": "a calculated one from the Alexandria database"}, "values": {"sites": {"Ba": {"Vzz_1e21_V_per_m2": 5.85, "asymmetry": 0.77, "isotope": "137Ba", "quadrupole_coupling_size_MHz": 33.4, "highest_NQR_line_MHz": 18.2}, "Ga": {"Vzz_1e21_V_per_m2": -4.87, "asymmetry": 0.13, "isotope": "69Ga", "quadrupole_coupling_size_MHz": 20.1, "highest_NQR_line_MHz": 10.1}, "Sb": {"Vzz_1e21_V_per_m2": -22.3, "asymmetry": 0.31, "Vzz_axis": "along c", "isotope": "121Sb", "quadrupole_coupling_size_MHz": 293, "highest_NQR_line_MHz": 86.2}, "S1": {"Vzz_1e21_V_per_m2": 9.66, "asymmetry": 0.07, "isotope": "33S", "quadrupole_coupling_size_MHz": 16.2, "highest_NQR_line_MHz": 8.11}, "S2": {"Vzz_1e21_V_per_m2": -12.1, "asymmetry": 0.6, "isotope": "33S", "quadrupole_coupling_size_MHz": 20.2, "highest_NQR_line_MHz": 10.7}, "S3": {"Vzz_1e21_V_per_m2": -10.6, "asymmetry": 0.93, "isotope": "33S", "quadrupole_coupling_size_MHz": 17.8, "highest_NQR_line_MHz": 10.1}}}, "ground_state": {"method": "r²SCAN+rVV10", "program": "dft", "energy_above_hull_meV_per_atom": 82, "magnetic_order": "none"}, "notes_on_the_results": {"notes": ["By Löwdin's projections, Sb's p orbital along the axis of Vzz holds 0.93 electrons, and the two across it 0.69 each on average. These counts move charge from anions to cations, so they compare only between sites with like neighbours, and to about 0.03 electron. In our tests such counts followed large changes of a gradient, but not always those of about 10%.", "Where the asymmetry is near 1, Vzz's sign and axis say little."]}, "run_times": {"this_property": ["r²SCAN+rVV10 single point with electric field gradients (14 atoms, 96 k-points): 12 s on 16 vCPUs (AMD EPYC).", "r²SCAN+rVV10 single point (14 atoms, 96 k-points): 15 s on 16 vCPUs (AMD EPYC).", "Together these used 7.2 vCPU-minutes."]}}